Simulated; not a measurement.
{"material": "amorphous Ta₈₀P₂₀", "nominal_atomic_percent": {"P": 20.0, "Ta": 80.0}, "how_its_cells_were_made": "The learned potential PET-MAD-S 1.6 cooled 6 melts of about 100 atoms (starting temperature 3300 to 3500 K) at 36 to 38 K/ps, with its pressure corrected to DFT's, to 45% of their starting temperature, and then to 300 K in a few ps. VASP, in r²SCAN at one k-point, without spin, then relaxed each glass's atoms and volume at 0 K. So fast a quench leaves more disorder than a real glass has, and the composition may really crystallise or unmix.", "cell": "Number 4 of 6. One cell's values scatter about the glass's.", "atoms_in_the_cell": {"P": 20, "Ta": 80}, "structure": {"method": "A learned potential's quench, relaxed in r²SCAN by VASP.", "cubic_cell_side_angstrom": 11.982, "positions_angstrom": {"P": [[11.74, 1.48, 1.85], [3.6, 5.21, 10.2], [2.22, 9.33, 0.14], [7.93, 5.99, 0.21], [9.22, 4.08, 3.58], [6.94, 7.38, 7.5], [8.29, 11.09, 3.94], [5.3, 9.21, 10.28], [2.8, 1.26, 2.9], [4.92, 10.96, 6.27], [1.54, 2.98, 7.65], [2.92, 7.69, 7.78], [6.53, 7.87, 4.52], [11.2, 5.35, 7.91], [8.48, 11.34, 7.76], [4.81, 3.35, 5.73], [9.65, 7.95, 10.15], [5.36, 11.04, 1.65], [0.37, 5.47, 1.93], [8.56, 0.39, 0.37]], "Ta": [[3.11, 0.84, 6.8], [3.59, 5.67, 6.24], [0.44, 7.85, 8.36], [11.0, 1.02, 11.35], [2.26, 5.45, 3.68], [5.89, 11.29, 8.52], [5.49, 6.27, 11.55], [4.19, 3.63, 11.95], [8.96, 3.89, 11.24], [11.19, 2.97, 9.06], [9.82, 5.58, 1.71], [11.29, 6.61, 3.88], [7.7, 10.14, 1.59], [1.75, 5.5, 8.58], [9.05, 1.77, 6.97], [10.35, 9.62, 8.28], [10.42, 8.54, 1.45], [4.4, 1.13, 1.02], [1.8, 1.1, 0.11], [0.32, 10.66, 0.96], [8.35, 6.15, 4.61], [10.01, 4.24, 5.94], [10.83, 8.31, 5.92], [8.12, 1.36, 9.81], [7.5, 8.39, 11.6], [8.75, 4.05, 8.48], [4.66, 0.82, 4.47], [1.71, 3.32, 10.44], [0.7, 10.75, 6.83], [4.68, 1.4, 10.02], [11.77, 3.54, 3.6], [3.14, 10.18, 8.06], [9.08, 8.77, 3.72], [3.96, 7.91, 3.71], [0.77, 10.46, 10.01], [0.11, 9.59, 3.78], [1.58, 0.84, 9.09], [7.89, 9.32, 6.19], [7.57, 9.23, 9.06], [5.81, 10.14, 3.89], [10.97, 5.7, 10.31], [6.72, 2.36, 0.11], [2.4, 2.88, 4.94], [7.04, 4.44, 2.06], [9.37, 2.49, 1.65], [7.04, 0.91, 2.57], [6.58, 4.92, 6.99], [4.72, 8.77, 0.84], [7.75, 6.3, 9.72], [6.23, 2.09, 7.53], [2.87, 10.28, 5.0], [7.15, 3.03, 4.71], [3.89, 3.5, 8.21], [0.72, 4.94, 6.0], [1.67, 7.77, 5.58], [4.18, 5.86, 1.81], [1.54, 7.82, 2.03], [6.19, 3.89, 9.8], [11.89, 1.78, 6.26], [5.53, 5.55, 4.31], [11.98, 8.16, 11.19], [1.82, 5.76, 11.94], [7.15, 0.22, 5.7], [11.62, 3.66, 0.32], [2.06, 3.36, 1.77], [9.72, 10.36, 11.2], [9.64, 1.58, 4.27], [4.94, 6.5, 8.63], [10.22, 11.2, 5.61], [6.88, 7.34, 2.13], [4.91, 8.39, 6.37], [3.0, 7.84, 10.32], [4.65, 3.2, 2.94], [10.12, 11.45, 2.33], [6.45, 11.31, 11.38], [9.34, 6.92, 7.63], [0.75, 0.36, 4.03], [10.79, 0.23, 8.6], [3.53, 11.01, 10.92], [2.93, 10.76, 2.26]]}}, "density": {"method": "The volume that VASP's r²SCAN gave after the learned potential's quench.", "known_error": "Against 31 measured amorphous metals it was 3% high on average, and its root-mean-square error in a change was 9%.", "g_per_cm3": 14.6}, "resistivity": {"method": "Calculated by the Kubo–Greenwood formula, in r²SCAN without spin, by our plane-wave PAW DFT code, at 500 eV on a shifted 3×3×3 mesh. The formula's delta function is broadened to a half-width of 0.1 eV at 1/e of its height. The conductivity is averaged over the axes. The structure is VASP's relaxed one, with no thermal motion, so the temperature enters only by the Fermi function. Spin–orbit coupling, localisation beyond the cell, and a real sample's impurities, voids and surfaces are left out.", "known_error": "It narrowly missed our bar on 93 measured amorphous metals with under 40% of Mn, Fe and Co. It was about 10% low on average, and the root-mean-square error of the logarithm was 26% (32% among films), against 53% for one constant. By a split made afterwards, the 71 that are based on transition metals give 21% against 28%, with 83% of clearly different pairs in the right order, where our bar is 85%. All ten that measure over 300 µΩ cm came out at 0.4 to 0.7 of that. Only one of the 93 held nitrogen, and none was a boride or phosphide of an early transition metal.", "cautions": ["Some of these results are doubtful; see the notes after them."], "at_300_k_microohm_cm": 208.0, "at_other_broadenings_microohm_cm": {"0.05 eV": 202.0, "0.2 eV": 190.0, "0.4 eV": 174.0}, "notes_on_the_results": {"cautions": ["In this cell, the program found no broadening at which the conductivity is level at 300 K.", "The ten checked alloys that were calculated at over 200 µΩ cm came out at 0.5 to 1.4 of their measured values, and mostly too low."]}}, "density_of_states": {"method": "Our sums over the same levels, in r²SCAN without spin, by our plane-wave PAW DFT code, each broadened by exp(−x²/s²) with s = 0.15 eV, and counting both spins.", "known_error": "It wasn't checked against measurements. A measured Sommerfeld coefficient is larger than the bare one, by the electrons' coupling to vibrations and spins.", "at_the_fermi_level_per_ev_and_atom": 0.57}, "run_times": ["r²SCAN ground state and Kubo–Greenwood sums in our DFT code (100 atoms): 260 s on 16 vCPUs (AMD EPYC)."]}